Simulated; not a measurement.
{"step": "SiH3Cl* → SiH2Cl* + H*", "covered_by": "Mo*, 24 in the cell, or 19.4 a nm²", "face": "tetragonal MoSi₂(112)", "about": "Part of a network of reactions for the thermal atomic layer deposition of MoSi2 on itself. The slab was cut from the crystal at rev-vdW-DF2's lattice (a = 3.215, c = 7.867 Å), and is 8.3 Å thick, with its lowest 57% of atoms held and Si outermost. In rev-vdW-DF2 it had the lowest surface energy of 19 endings of 9 low-index faces that aren't polar, each in its smallest cell, at chemical potentials midway between those of the film's equilibria with its two neighbouring solids. In rev-vdW-DF2's tests of this slab with Cl, CO and an adatom, a finer k-mesh than the energies' moved an energy of adsorption by up to 0.02 eV (1.8%), a wider cell (where the site was the same) by 0.03 eV (2.3%), and more held layers by 0.09 eV (7.4%), where the percentages are of those energies' mean size. Its outer atoms shift off their symmetric places, in patterns that lie within 0.02 eV a cell of one another. The film is taken to be this form of the crystal, though it may grow in another, or be amorphous.", "method": "Plane-wave PAW DFT in our DFT code. rev-vdW-DF2 made the structures and vibrations, from starts that learned potentials proposed, and r²SCAN+rVV10, optB88-vdW and RPBE are single points on those structures. optB88-vdW is close kin to rev-vdW-DF2, so their agreement shows little. RPBE has no dispersion, so it binds large fragments too weakly, to the slab and to each other. A star marks what is adsorbed. Energies are electronic, with no zero-point energy unless they say so. PET-MAD ran with D3 dispersion. The slab is Mo24Si60, with its lowest 48 atoms held, in a cell of 1.24 nm² by 27.5 Å, with a dipole correction. Its k-mesh is 2×2 shifted for structures and 3×3 for energies, which are extrapolated from a Gaussian smearing of 0.2 eV. Each energy had a search for lower electronic states. rev-vdW-DF2's also tested for a magnet, and the other methods have spin only where it found one. In a bond or a structure the slab's atoms are marked (s) and the layer's (l), and z is from the slab's highest atom under the layer alone. Atoms count as bonded within 1.22 times the sum of their covalent radii plus 0.1 Å, and hollows of different stacking aren't told apart. Wavenumbers are with the slab held still, so by the reduced mass the stretch of a bond to one of its atoms is too low, by up to about half where that atom is much the lighter. The layer is held still too, so the stretch of a heavy atom's bond to one of its light atoms can be several times too low. The layer serves as the surface. Its atoms stay near their places in the lowest arrangement found in which all touch the slab, and none of the slab's moves by over about 1.8 Å. Each energy is taken against that layer alone. Whatever the equation names is added to the whole layer. Whether such a layer would form, or last at a process's temperature, isn't tested here. Each reactant and product is at its lowest found, in a cell of its own with the whole layer. But SiH3Cl* was sought by landing the free molecule, so a lower form may lie behind a barrier. A path may pass through such a form, and the values still count from the given one.", "the_layer_alone_in_rev-vdW-DF2": {"copies_by_their_bonds": {"Mo to 1 Si": 9, "Mo to 2 Mo and 5 Si": 6, "Mo to 1 Mo and 2 Si": 3, "Mo to 1 Mo and 3 Si": 3, "Mo to 2 Si": 3}, "contacts_of_bonding_length_between_copies": {"Mo–Mo": 73}}, "search": "The learned potential PET-MAD began 36 scans and 80 guesses with the bonds half made, and refined the lowest. DFT tried 4 of its lowest paths, and a lower one may exist. Moves between sites are taken to be faster than the step.", "known_errors": ["Against 15 barriers of small molecules on Ru, Rh, Ir and NiAl, derived from measurements (three are those of functionals that match molecular beams, one of them RPBE), the mean absolute error was 0.41 eV (46% of the mean size) in rev-vdW-DF2, 0.50 (55%) in r²SCAN+rVV10, 0.35 (39%) in optB88-vdW and 0.16 (18%) in RPBE. On average rev-vdW-DF2 put the 7 from the gas 0.56 eV (77%) too low, the 5 splittings on the surface 0.29 eV (31%) too low and the 3 recombinations 0.28 eV (22%) too high. In rev-vdW-DF2, 29 differences between them of over 0.2 eV (0.87 on average) were 58% off, and 86% had the right sign. So rev-vdW-DF2 missed our pass mark (0.2 eV and 25%, with differences under 50% off and 85% right in sign). RPBE met it. Trends between faces are barely tested. No measured case had a halogen, a precursor or a large ligand, or was on Mo or a silicide.", "That check is of clean faces. Among spectators only two values were checked, water's binding among O on Ru and CO's barrier to burning among O on Rh (with 0.44 of a layer, against the measured 0.5), and the mean absolute error was 0.18 eV (20% of the mean size) in rev-vdW-DF2, 0.33 (37%) in r²SCAN+rVV10, 0.18 (21%) in optB88-vdW and 0.27 (30%) in RPBE. These are too few for a pass.", "A lower arrangement may exist. A fragment that is no step's reactant has seldom had such a start.", "Of 161 random states and tops on covered faces, a search twice as long from another seed found one lower by over 0.1 eV for 29 (18%), by 1.12 eV at most, and only a higher one for 25. It found one for 1 of the 2 that had none.", "In 14 random cases with no spin in the narrower cells, VASP's r²SCAN+rVV10 gave the saddles' heights over their two ends within 0.008 eV of this program's on average (1.0% of their mean size), and 0.04 eV at worst."], "outcome": "On the lowest proposed path DFT couldn't converge this step's saddle, so the barrier is only an estimate, which may be too high or too low. The top is no stationary point: DFT relaxed it with its reacting coordinates held where PET-MAD's path was highest, and with springs on any other bond within the adsorbate that was about to part. Its distances from the slab were held too, as a first relaxation slid away from that point or was otherwise unsound. ", "top_above_the_reactants_eV": {"clean": {"rev-vdW-DF2": 0.33, "r²SCAN+rVV10": 0.36, "optB88-vdW": 0.41, "RPBE": 0.34}}, "top_above_the_free_molecule_eV": {"clean": {"rev-vdW-DF2": -0.01, "r²SCAN+rVV10": 0.01, "optB88-vdW": 0.01, "RPBE": 0.48}}, "reaction_energy_eV": {"covered": {"rev-vdW-DF2": -2.29, "r²SCAN+rVV10": -2.55, "optB88-vdW": -2.1, "RPBE": -2.24, "range": "0.45 eV, 20% of their mean size (0.45 eV without RPBE)", "signs": "agree"}}, "in_rev-vdW-DF2": {"apart": {"SiH3Cl*": "Cl to 1 Mo", "H*": "H to 3 Mo", "SiH2Cl*": "Si to 4 Mo; H to 1 Mo (×2)"}, "at_the_top": {"bonds_to_the_slab_Å": {"Cl5–Mo(l)": [2.72]}, "own_bonds_Å": {"Si1–H2": 1.48, "Si1–H3": 1.49, "Si1–H4": 1.49, "Si1–Cl5": 2.12}, "bader_charge_e": -0.09, "bader_charges_e": {"Si1": 2.63, "H2": -0.65, "H3": -0.64, "H4": -0.68, "Cl5": -0.75}, "work_function_eV": {"the_layer_alone": 4.26, "with_it": 3.87}, "wavenumbers_cm-1": "33i 30 52 57 126 217 437 482 575 808 817 886 2077 2142 2216", "structure_Å": "Si1 0.00 0.00 5.42; H2 -1.04 -1.05 5.46; H3 0.63 0.24 6.75; H4 1.06 -0.26 4.40; Cl5 -0.97 1.85 5.04; Mo(l) -1.60 1.66 2.40"}}, "notes": ["SiH3Cl* is bound differently on the clean face (no bond to the slab), so the two faces' values are of unlike states.", "SiH3Cl* is taken as it lands from the gas, with no full bond from its Si to the slab. A form with one may be much lower, and may be the one in which it lands on another face."], "doubts": ["Some of these results are doubtful; see the notes after them."], "notes_on_the_results": {"doubts": ["In rev-vdW-DF2 2 of 3 starts of SiH3Cl* didn't stay as they were. The lowest of those became SiH2* + Cl* + H*, 4.08 eV below the given state, which may be short-lived.", "On PET-MAD 39 of 40 starts of SiH3Cl* broke up, so it may split as it lands. Its state is only the lowest that stayed whole.", "In rev-vdW-DF2 1 of 5 starts of H* didn't stay as they were. The lowest of those moved an atom of the surface by 1.9 Å, 0.84 eV below the given state, which may be short-lived.", "In rev-vdW-DF2 1 of 3 starts of SiH2Cl* didn't stay as they were. The lowest of those became Cl* + 2 H* + Si*, 2.16 eV below the given state, which may be short-lived."]}, "run_times": ["a search for a fragment's layers with the learned potential PET-MAD (112 atoms): 2,851 s on 16 vCPUs (AMD EPYC).", "anneals by molecular dynamics, and relaxations with a learned potential, and not DFT (108 atoms): 99 s on one shared H100.", "relaxations with a learned potential, and not DFT (108 atoms): 1 s on one shared H100.", "rev-vdW-DF2 relaxation of a slab in our DFT code, 4 runs (108 atoms): 120 to 332 s each on 16 vCPUs (AMD EPYC).", "rev-vdW-DF2 single point on a slab in our DFT code, with a search for lower electronic states, 4 runs (108 to 113 atoms): 69 to 510 s each on 16 vCPUs (AMD EPYC, Intel Xeon).", "a search for a fragment's poses with the learned potential PET-MAD (113 atoms): 615 s on 16 vCPUs (AMD EPYC).", "a search for a step's saddles with the learned potential PET-MAD (113 atoms): 6,546 s on 16 vCPUs (AMD EPYC).", "rev-vdW-DF2 search for a saddle and its ends in our DFT code, with the learned potential PET-MAD choosing the steps (113 atoms): 2,878 s on 16 vCPUs (AMD EPYC).", "r²SCAN+rVV10 single point on a slab in our DFT code, with a search for lower electronic states, 2 runs (108 to 113 atoms): 256 to 376 s each on 16 vCPUs (AMD EPYC, Intel Xeon).", "optB88-vdW single point on a slab in our DFT code, with a search for lower electronic states, 2 runs (108 to 113 atoms): 81 to 135 s each on 16 vCPUs (AMD EPYC, Intel Xeon).", "RPBE single point on a slab in our DFT code, with a search for lower electronic states, 2 runs (108 to 113 atoms): 67 to 173 s each on 16 vCPUs (AMD EPYC, Intel Xeon).", "rev-vdW-DF2 relaxation of a held top in our DFT code, with the learned potential PET-MAD choosing the steps (113 atoms): 482 s on 16 vCPUs (AMD EPYC).", "rev-vdW-DF2 force constants of an adsorbate by finite differences in our DFT code (113 atoms): 1,659 s on 16 vCPUs (Intel Xeon)."]}